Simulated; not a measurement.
{"formula": "Y6Sb2AsSe3", "space_group": "C2/m", "property": "Bader charges", "method": {"name": "r²SCAN+rVV10, with Bader's analysis of the density", "program": "our DFT code", "known_error": "In our tests on over 100 crystals, our DFT code's and VASP's mean charges of an element differed by 0.01 e in the median, and by about 0.3 e at most, in perchlorates, where our DFT code's match a calculation with all the electrons."}, "notes": ["A Bader charge is not an oxidation state: in a salt it's usually smaller, and in an alloy it also counts how the atoms share the space.", "Our own script averages the atoms' charges, and gives any maximum of the density on a bond between two like atoms of a non-metal or metalloid to those atoms.", "Electrons between the atoms, as in an electride, count as an atom's unless the density has a maximum there.", "The values leave out spin–orbit coupling."], "structure": {"cell": {"a": 18.203, "b": 4.175, "c": 8.349, "beta": 102.81}, "sites": [["Y", "4i", 0.1605, 0, 0.0732], ["Y", "4i", 0.1622, 0, 0.59], ["Y", "4i", 0.4977, 0, 0.2371], ["Sb", "4i", 0.3328, 0, 0.6657], ["As", "2a", 0, 0, 0], ["Se", "2c", 0, 0, 0.5], ["Se", "4i", 0.3315, 0, 0.1646]], "relaxed_in": "r²SCAN+rVV10", "starting_structure": "a calculated one from the Alexandria database"}, "values": {"mean_charges_e": {"Y": 1.73, "Sb": -1.82, "As": -2.01, "Se": -1.58}, "mean_basin_volumes_Å3": {"Y": 16.3, "Sb": 39.3, "As": 34.0, "Se": 33.0}}, "ground_state": {"method": "r²SCAN+rVV10", "program": "our DFT code", "energy_above_hull_meV_per_atom": 19, "magnetic_order": "none"}, "run_times": {"this_property": ["Our DFT code, r²SCAN+rVV10 single point with Bader charges (12 atoms, 288 k-points): 21 s on 16 vCPUs (AMD EPYC)."]}}